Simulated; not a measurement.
{"formula": "TaBS", "space_group": "P-3m1", "property": "electric field gradients and quadrupole couplings", "method": {"name": "r²SCAN+rVV10", "program": "dft", "known_error": "In our tests on 74 crystals, 83 quadrupole couplings of various elements lay typically 10% from the measured ones, and within 25% four times in five, though small ones can be far off."}, "notes": ["The gradients are for atoms at rest. Vzz is the tensor's principal value of largest size. A coupling is the size of eQVzz/h, for the isotope's tabulated quadrupole moment Q (Stone, IAEA, INDC(NDS)-0833, 2021).", "Spin–orbit coupling is left out, which can move the gradients at and beside Ta. In our tests it moved some heavy elements' by next to nothing, and Bi's in Bi₂Se₃ by over half."], "caution": "Some of these results are doubtful; see the notes after them.", "structure": {"cell": {"a": 3.198, "c": 9.5}, "sites": [["Ta", "2c", 0, 0, 0.1651], ["B", "2d", "1/3", "2/3", 0.0012], ["S", "2d", "1/3", "2/3", 0.6639]], "relaxed_in": "r²SCAN+rVV10", "starting_structure": "a calculated one from the Alexandria database"}, "values": {"sites": {"Ta": {"Vzz_1e21_V_per_m2": -10.5, "asymmetry": 0.0, "isotope": "181Ta", "quadrupole_coupling_size_MHz": 806, "highest_NQR_line_MHz": 173}, "B": {"Vzz_1e21_V_per_m2": -0.39, "asymmetry": 0.0, "Vzz_axis": "along c", "isotope": "11B", "quadrupole_coupling_size_MHz": 0.378, "highest_NQR_line_MHz": 0.189}, "S": {"Vzz_1e21_V_per_m2": -2.71, "asymmetry": 0.0, "isotope": "33S", "quadrupole_coupling_size_MHz": 4.55, "highest_NQR_line_MHz": 2.28}}}, "ground_state": {"method": "r²SCAN+rVV10", "program": "dft", "energy_above_hull_meV_per_atom": 17, "magnetic_order": "none"}, "notes_on_the_results": {"notes": ["By Löwdin's projections, B's p orbital along the axis of Vzz holds 0.97 electrons, and the two across it 0.84 each on average. These counts move charge from anions to cations, so they compare only between sites with like neighbours, and to about 0.03 electron. In our tests an imbalance of under 0.2 electron followed the gradient poorly.", "At Ta and S, a coarser mesh of k-points may change the gradient by up to a quarter, or by 0.04 × 10²¹ V/m² where it is small.", "The remaining notes are on the crystal's structure and ground state.", "The crystal's relaxation began in space group C2/m with 6 atoms in the primitive cell, and ended within 0.03 Å of the higher symmetry of space group P-3m1.", "The crystal lies 17 meV per atom above another structure of this formula, one from our own calculations in space group R3m."]}, "run_times": {"this_property": ["r²SCAN+rVV10 single point with electric field gradients, 2 runs (6 atoms): 9 s (5,184 k-points) and 12 s (2,400 k-points) on 16 vCPUs (AMD EPYC).", "r²SCAN+rVV10 single point (6 atoms, 1,152 k-points): 9 s on 16 vCPUs (AMD EPYC).", "Together these used 8.0 vCPU-minutes."]}}